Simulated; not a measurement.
{"subject": "A step of wet etching: the Zr–N bond of ZrF₃–NHZr(OH)₃, attacked in water by HCl, with 3 further water molecules", "context": "The cluster is a free molecule that stands for one site of the oxidised surface of a nitride of Zr, with no lattice to hold it. A metal starts with at most four neighbours here, fewer than it has in many solids, and so may react far more easily than its film. Its levels include its uptake of water, which is taken to be fast, so they aren't like for like with a nonmetal's. It can take up only the case's own few waters, which it shares with any second metal, so it may still have too few. The etchant is met in hydrochloric acid and the SC-2 clean. Clusters and etchants are crossed systematically, so this needn't be a workable etch, and one step's rate isn't a film's etch rate.", "cluster_smiles": "[OH][Zr]([OH])([OH])[NH:2][Zr:1]([F])([F])[F]", "etchant_smiles": "[ClH:3]", "numbered_atoms": "1 is the centre, 2 leaves it, and 3 or an atom like it attacks. Protons on N, O, S and halogens are free to move, so the names are of the starting forms.", "total_charge": 0, "method": {"search": "A learned potential (OrbMol-v2), with a correction for the solvent that we fitted to DFT, searched at random for the complexes, intermediates and saddles, with protons passing directly or by way of the other molecules. It kept only paths on which the named etchant breaks the named bond, though a water may bind the centre too, and which leave the cluster's other bonds whole. So an attack by another of the molecules, on another bond or on a capping group may be faster. It also left out structures with a further bridge to a metal, which can be much lower. Most of that search ran on a quicker network that we taught to copy the potential, which then refined the lowest. A second search tried more of the waters on each metal, and other ways of sharing them and their protons, at the minima and saddles of the likelier paths, and a third did so again at those that then seemed to decide the barrier. DFT converged those that seemed clearly lower, and ωB97M-V chose among them. B3LYP-D4 binds each of a metal's ligands about 10 kJ/mol more weakly than ωB97M-V. That, and its liking for H₃O⁺, were then allowed for in choosing those forms, the paths and the side wells. All structures are closed shells, so no path by way of radicals, or of the solid's own electrons and holes, was searched.", "structures_and_vibrations": "B3LYP-D4 in PySCF, in a C-PCM continuum of water with SMD's radii (but at least 2 Å for metals), then converged the lowest candidates, followed each saddle downhill to both its ends by relaxations in short steps, and gave the vibrations, by differences of its forces. Its basis is def2-SVP on H to F, and def2-TZVP on heavier atoms without the main groups' f functions, with diffuse functions on N, chalcogens and halogens. Every structure, vibration and energy here is from DFT or beyond. ", "energies": "Final energies are single points by PySCF, in the def2-TZVPD basis with density fitting, in SMD's continuum of water at 25 °C, with SMD18's radii for Br and I and at least 2 Å for each metal. Elements past Kr have def2's scalar-relativistic core potentials, and there is no other relativity, no spin–orbit coupling and no counterpoise correction. The second continuum is C-PCM, with 1.2 times the van der Waals radii (1.32 Å for H, and at least 2.4 Å for metals) and no surface tensions. The values in a vacuum are on the same structures. There most ions with two or more negative charges don't bind their last electrons, which only the basis holds in. CCSD(T) is a composite estimate of its basis limit in a vacuum, with ωB97M-V's solvation energy added: Hartree–Fock in quadruple zeta, MP2's correlation extrapolated from triple and quadruple zeta (both by PySCF), and Psi4's DLPNO-CCSD(T) less its local MP2 in triple zeta, with its normal cut-offs, but for a tight one on pairs and looser ones on triples. The bases are jun-cc-pV(n+d)Z for H, B to F and Al to Cl, cc-pwCVnZ for the d block, and aug-cc-pwCVnZ less its highest diffuse shell for the heavier p block, with core potentials from Cu on. The d block's outer cores and the heavier p block's d shells are correlated, and other cores are frozen. On 14 small reactions of ours, the local approximation was 0.014 eV (0.6% of their mean size) from canonical CCSD(T) on average, and at most 0.04 eV (3%), and bound every complex a little too weakly. ωB97M-V was repeated in def2-QZVPPD, as a check of the basis. Psi4 repeated ωB97M-V as a second code, with PCMSolver's IEF-PCM on the same spheres, in the median of five tilings. It began from PySCF's orbitals in a small basis, and took from PySCF SMD's surface tensions and any core potentials' integrals.", "charges_and_bond_orders": "Charges, Wiberg's bond orders (both in intrinsic atomic orbitals) and frontier levels are ωB97M-V's in SMD. Atoms are numbered by their lines in that point's own structure, and angles are in degrees.", "free_energies": "A free energy adds to each method's energy the zero-point and thermal terms of a rigid rotor and harmonic oscillator, with Grimme's free-rotor entropy for soft modes, at 1 mol/L. Each state is the lowest arrangement that was found for it, with no symmetry number or entropy of conformers, so values are for one bond. Changes of conformer and of hydrogen bonds, the moves of protons away from an intermediate's centre or within the reactants' and products' complexes, and a metal's uptake of water are all taken to be fast.", "barriers_and_rates": "The barrier is the largest rise in free energy along the path, from the separate reactants, their complex, or any intermediate that is reached before that rise's top. B3LYP-D4, with estimated thermal terms, judges which minima off the path are so reached. But where such a minimum seemed deep enough to raise the barrier, and its way in lay within about 30 kJ/mol of that top, ωB97M-V at 25 °C settles it for all methods. Every method's barrier is along the path that is lowest by ωB97M-V, which needn't be its own lowest. Rates are Eyring's, with no tunnelling or recrossing. The continuum is that of pure water at 25 °C at every temperature, which is a rough stand-in for a hot or concentrated bath, and its own entropy is counted in the energy. Bringing molecules together costs a gas's entropy here, so a barrier from the separate reactants probably grows too fast with temperature, by roughly 15 kJ/mol in 100 K, and these rates give no reliable activation energy."}, "known_errors": "These calculations missed their check against measurements, in every method. On 31 measured rates of molecules in water, ωB97M-V's barriers are 13 kJ/mol (17%) off on average, which is over a hundredfold in rate. It orders 49 of 53 clearly different pairs of molecules' rates rightly, but its differences are about as far off as the measured ones are large. Against 19 etch rates of Si, Ge and their compounds, each taken as one site's barrier, it's 27 kJ/mol (30%) off, and orders only 16 of 21 clear pairs rightly, so it doesn't predict selectivities. Its 22 activation energies are 30 kJ/mol (51%) too low on average. No molecule tested an oxidation, fluoride's attack on Si, or any bond of Si or Ge but Si–O, and nothing tested HfO₂, ZrO₂, a low-k film or any III–V compound but AlN. For metals, ωB97M-V's barriers are 15 kJ/mol (29%) too low on average for eight exchanges on dissolved Al and Ga. Against nine etch rates of metals' oxides they are 44 (54%) too low, and order only 8 of 14 clear pairs rightly. In our own tests, three new searches in place of the one, with an earlier and less thorough way of following them up, moved 102 barriers by 4 kJ/mol (6%) on average, 13 of them by over 10, and by at most 26. Converging and vibrating the structures again in a triple-zeta basis on every atom moved 21 smaller cases' barriers by 1.2 kJ/mol (1.4%) on average, and by at most 4. The forces leave out the grid's response. Adding it, on a finer grid, moved 34 structures' free energies by 0.3 kJ/mol on average (0.4% of a typical barrier), and by at most 3.", "separate_reactants": {"about": "The zero of every level is the cluster alone at 1 mol/L, and the etchant together with its waters at 1 mol/L, each in the continuum. That leaves out the coming together of Cl⁻ and H₃O⁺ from a dilute bath, whose free energy is +22 kJ/mol by ωB97M-V at 1 mol/L, from three waters round each. Its metal has taken up no more water there, so the other levels include any that it then binds.", "cluster": {"centre": "Zr6", "centre's_charge": 1.94, "centre's_neighbours": [{"atoms": "Zr6–N5", "group": "NH(Zr), which leaves", "length_ang": 2.007, "bond_order": 1.05, "charge": -1.04, "hydrogen_bonds_accepted": 0}, {"atoms": "Zr6–F7", "group": "F", "length_ang": 1.962, "bond_order": 0.72, "charge": -0.56, "hydrogen_bonds_accepted": 0, "angle_from_the_leaving_atom": 108}, {"atoms": "Zr6–F8", "group": "F", "length_ang": 1.952, "bond_order": 0.76, "charge": -0.55, "hydrogen_bonds_accepted": 0, "angle_from_the_leaving_atom": 108}, {"atoms": "Zr6–F9", "group": "F", "length_ang": 1.961, "bond_order": 0.72, "charge": -0.56, "hydrogen_bonds_accepted": 0, "angle_from_the_leaving_atom": 107}], "highest_filled_eV": -9.809, "lowest_empty_eV": 0.483}, "etchant_with_its_waters": {"molecules": "Cl⁻ + H₃O⁺ + 2 H₂O", "highest_filled_eV": -9.665}}, "mechanism": "binding first: the metal takes a new group, beside its waters or in place of one, and the bond breaks afterwards", "lowest_path_found": [{"point": "the reactants' complex", "molecules": "Zr₂H₁₁NO₆F₃⁺ + Cl⁻", "free_energy_at_25_C_kJ_per_mol": {"ωB97M-V": -178.0, "PBE0-D3(BJ)": -154.2, "r²SCAN-D4": -165.3, "LC-ωPBE-D3(BJ)": -180.5, "ωB97M-V in C-PCM": -205.2}, "energy_without_thermal_terms_by_ωB97M-V_kJ_per_mol": -254.5, "centre": "Zr6", "centre's_charge": 1.9, "centre's_neighbours": [{"atoms": "Zr6–N5", "group": "NH₂(Zr), which leaves", "length_ang": 2.305, "bond_order": 0.43, "charge": -0.98, "hydrogen_bonds_accepted": 0}, {"atoms": "Zr6–F7", "group": "F", "length_ang": 1.97, "bond_order": 0.72, "charge": -0.56, "hydrogen_bonds_accepted": 0, "angle_from_the_leaving_atom": 88}, {"atoms": "Zr6–F8", "group": "F", "length_ang": 1.962, "bond_order": 0.74, "charge": -0.55, "hydrogen_bonds_accepted": 0, "angle_from_the_leaving_atom": 95}, {"atoms": "Zr6–F9", "group": "F", "length_ang": 1.98, "bond_order": 0.71, "charge": -0.56, "hydrogen_bonds_accepted": 0, "angle_from_the_leaving_atom": 161}, {"atoms": "Zr6–O12", "group": "OH₂", "length_ang": 2.238, "bond_order": 0.38, "charge": -0.72, "hydrogen_bonds_accepted": 0, "angle_from_the_leaving_atom": 86}, {"atoms": "Zr6–O13", "group": "OH₂", "length_ang": 2.235, "bond_order": 0.38, "charge": -0.72, "hydrogen_bonds_accepted": 0, "angle_from_the_leaving_atom": 80}]}, {"point": "saddle 1", "what": "Between the two ends of its descents, Zr6–Cl10 forms.", "unstable_mode_per_cm": "42i", "that_mode_mostly_changes": ["Zr6–Cl10"], "free_energy_at_25_C_kJ_per_mol": {"ωB97M-V": -161.4, "PBE0-D3(BJ)": -127.0, "r²SCAN-D4": -143.1, "LC-ωPBE-D3(BJ)": -157.7, "ωB97M-V in C-PCM": -195.5}, "energy_without_thermal_terms_by_ωB97M-V_kJ_per_mol": -233.6, "centre": "Zr6", "centre's_charge": 1.85, "centre's_neighbours": [{"atoms": "Zr6–N5", "group": "NH₂(Zr), which leaves", "length_ang": 2.309, "bond_order": 0.42, "charge": -0.98, "hydrogen_bonds_accepted": 0}, {"atoms": "Zr6–F7", "group": "F", "length_ang": 2.005, "bond_order": 0.62, "charge": -0.58, "hydrogen_bonds_accepted": 1, "angle_from_the_leaving_atom": 83}, {"atoms": "Zr6–F8", "group": "F", "length_ang": 1.999, "bond_order": 0.63, "charge": -0.58, "hydrogen_bonds_accepted": 1, "angle_from_the_leaving_atom": 82}, {"atoms": "Zr6–F9", "group": "F", "length_ang": 1.989, "bond_order": 0.69, "charge": -0.57, "hydrogen_bonds_accepted": 0, "angle_from_the_leaving_atom": 170}, {"atoms": "Zr6–Cl10", "group": "Cl", "length_ang": 3.463, "bond_order": 0.13, "charge": -0.72, "hydrogen_bonds_accepted": 2, "angle_from_the_leaving_atom": 97}, {"atoms": "Zr6–O13", "group": "OH", "length_ang": 1.958, "bond_order": 0.96, "charge": -0.82, "hydrogen_bonds_accepted": 0, "angle_from_the_leaving_atom": 92}]}, {"point": "intermediate 1", "what": "an intermediate with the bond whole, and a new group other than water on the metal", "molecules": "Zr₂H₁₁NO₆ClF₃", "free_energy_at_25_C_kJ_per_mol": {"ωB97M-V": -204.6, "PBE0-D3(BJ)": -169.0, "r²SCAN-D4": -187.4, "LC-ωPBE-D3(BJ)": -203.1, "ωB97M-V in C-PCM": -251.5}, "energy_without_thermal_terms_by_ωB97M-V_kJ_per_mol": -279.0, "centre": "Zr6", "centre's_charge": 1.75, "centre's_neighbours": [{"atoms": "Zr6–N5", "group": "NH₂(Zr), which leaves", "length_ang": 2.259, "bond_order": 0.48, "charge": -0.97, "hydrogen_bonds_accepted": 0}, {"atoms": "Zr6–F7", "group": "F", "length_ang": 1.984, "bond_order": 0.69, "charge": -0.58, "hydrogen_bonds_accepted": 0, "angle_from_the_leaving_atom": 88}, {"atoms": "Zr6–F8", "group": "F", "length_ang": 1.972, "bond_order": 0.72, "charge": -0.56, "hydrogen_bonds_accepted": 0, "angle_from_the_leaving_atom": 90}, {"atoms": "Zr6–F9", "group": "F", "length_ang": 2.03, "bond_order": 0.58, "charge": -0.57, "hydrogen_bonds_accepted": 1, "angle_from_the_leaving_atom": 83}, {"atoms": "Zr6–Cl10", "group": "Cl", "length_ang": 2.516, "bond_order": 0.69, "charge": -0.55, "hydrogen_bonds_accepted": 0, "angle_from_the_leaving_atom": 175}, {"atoms": "Zr6–O13", "group": "OH₂", "length_ang": 2.24, "bond_order": 0.37, "charge": -0.73, "hydrogen_bonds_accepted": 0, "angle_from_the_leaving_atom": 90}]}, {"point": "saddle 2", "what": "Between the two ends of its descents, Zr6–N5 breaks.", "unstable_mode_per_cm": "66i", "that_mode_mostly_changes": ["N5–Zr6"], "free_energy_at_25_C_kJ_per_mol": {"ωB97M-V": -141.4, "PBE0-D3(BJ)": -111.0, "r²SCAN-D4": -127.7, "LC-ωPBE-D3(BJ)": -136.5, "ωB97M-V in C-PCM": -176.2}, "energy_without_thermal_terms_by_ωB97M-V_kJ_per_mol": -213.3, "centre": "Zr6", "centre's_charge": 1.82, "centre's_neighbours": [{"atoms": "Zr6–N5", "group": "NH₂(Zr), which leaves", "length_ang": 3.491, "bond_order": 0.05, "charge": -0.95, "hydrogen_bonds_accepted": 0}, {"atoms": "Zr6–F7", "group": "F", "length_ang": 2.021, "bond_order": 0.58, "charge": -0.56, "hydrogen_bonds_accepted": 1, "angle_from_the_leaving_atom": 83}, {"atoms": "Zr6–F8", "group": "F", "length_ang": 1.976, "bond_order": 0.68, "charge": -0.57, "hydrogen_bonds_accepted": 0, "angle_from_the_leaving_atom": 61}, {"atoms": "Zr6–F9", "group": "F", "length_ang": 1.95, "bond_order": 0.76, "charge": -0.54, "hydrogen_bonds_accepted": 0, "angle_from_the_leaving_atom": 174}, {"atoms": "Zr6–Cl10", "group": "Cl", "length_ang": 2.506, "bond_order": 0.69, "charge": -0.56, "hydrogen_bonds_accepted": 0, "angle_from_the_leaving_atom": 88}, {"atoms": "Zr6–O13", "group": "OH", "length_ang": 2.025, "bond_order": 0.74, "charge": -0.83, "hydrogen_bonds_accepted": 1, "angle_from_the_leaving_atom": 73}]}, {"point": "the products' complex", "molecules": "ZrH₃O₂ClF₃⁻ + ZrH₈NO₄⁺", "free_energy_at_25_C_kJ_per_mol": {"ωB97M-V": -239.8, "PBE0-D3(BJ)": -215.5, "r²SCAN-D4": -230.2, "LC-ωPBE-D3(BJ)": -242.5, "ωB97M-V in C-PCM": -277.5}, "energy_without_thermal_terms_by_ωB97M-V_kJ_per_mol": -316.5, "centre": "Zr6", "centre's_charge": 1.75, "centre's_neighbours": [{"atoms": "Zr6–N5", "group": "NH₃(Zr), which leaves", "length_ang": 6.297, "bond_order": 0, "charge": -0.8, "hydrogen_bonds_accepted": 0}, {"atoms": "Zr6–F7", "group": "F", "length_ang": 1.982, "bond_order": 0.7, "charge": -0.57, "hydrogen_bonds_accepted": 0}, {"atoms": "Zr6–F8", "group": "F", "length_ang": 1.999, "bond_order": 0.66, "charge": -0.6, "hydrogen_bonds_accepted": 0}, {"atoms": "Zr6–F9", "group": "F", "length_ang": 2.03, "bond_order": 0.58, "charge": -0.58, "hydrogen_bonds_accepted": 1}, {"atoms": "Zr6–Cl10", "group": "Cl", "length_ang": 2.551, "bond_order": 0.62, "charge": -0.59, "hydrogen_bonds_accepted": 0}, {"atoms": "Zr6–O11", "group": "OH", "length_ang": 2.054, "bond_order": 0.68, "charge": -0.82, "hydrogen_bonds_accepted": 1}, {"atoms": "Zr6–O13", "group": "OH₂", "length_ang": 2.262, "bond_order": 0.35, "charge": -0.73, "hydrogen_bonds_accepted": 0}]}], "barrier": {"at_25_C_kJ_per_mol": {"ωB97M-V": 63.2, "PBE0-D3(BJ)": 58.0, "r²SCAN-D4": 59.6, "LC-ωPBE-D3(BJ)": 66.6, "ωB97M-V in C-PCM": 75.3}, "range_over_the_methods_kJ_per_mol": 17.3, "that_range_as_percent_of_ωB97M-V's_barrier": 27, "by_ωB97M-V_it_runs": "from intermediate 1 to saddle 2", "its_parts_by_ωB97M-V_kJ_per_mol": {"energy_in_a_vacuum": 65.1, "the_continuum": 0.6, "zero_point_energy": -3.6, "thermal_enthalpy": -0.7, "minus_T_times_entropy": 1.8}, "the_same_rise_by_the_structures'_B3LYP-D4_kJ_per_mol": 60.7, "the_same_rise_in_repeats_kJ_per_mol": {"ωB97M-V/def2-QZVPPD": 62.5, "ωB97M-V by Psi4": 64.0}}, "rates": [{"celsius": 25, "barrier_by_ωB97M-V_kJ_per_mol": 63.2, "log10_of_the_rate_per_second_with_1_mol_per_L_of_etchant_with_its_parts_together": {"ωB97M-V": 1.7, "PBE0-D3(BJ)": 2.6, "r²SCAN-D4": 2.3, "LC-ωPBE-D3(BJ)": 1.1, "ωB97M-V in C-PCM": -0.4}}, {"celsius": 80, "barrier_by_ωB97M-V_kJ_per_mol": 63.4, "log10_of_the_rate_per_second_with_1_mol_per_L_of_etchant_with_its_parts_together": {"ωB97M-V": 3.5, "PBE0-D3(BJ)": 4.3, "r²SCAN-D4": 4.0, "LC-ωPBE-D3(BJ)": 3.0, "ωB97M-V in C-PCM": 1.7}}], "net_reaction": {"about": "That bond's reaction with the neutral reagent, between separate molecules in the continuum with no explicit water, each at 1 mol/L but for water, which is pure. The form of [NH2][Zr]([OH])([OH])[OH] that is used has NH₃(Zr) and O(Zr) in place of the named form's NH₂(Zr) and OH(Zr), since none was found that is clearly lower by ωB97M-V. Against eight measured equilibria, ωB97M-V's net reactions are 28 kJ/mol (109%) too favourable for the four in which HF replaces a borate's OH, and 6 (47%) off on average for the rest.", "smiles": "Cl + [OH][Zr]([OH])([OH])[NH][Zr]([F])([F])[F] >> [F][Zr]([F])([F])[Cl] + [NH2][Zr]([OH])([OH])[OH]", "free_energy_at_25_C_kJ_per_mol": {"ωB97M-V": -75.7, "PBE0-D3(BJ)": -79.0, "r²SCAN-D4": -83.2, "LC-ωPBE-D3(BJ)": -78.0, "CCSD(T)": -94.5, "ωB97M-V in C-PCM": -58.2}, "energy_without_thermal_terms_by_ωB97M-V_kJ_per_mol": -88.8}, "starts_in_the_search": 11132, "series": ["MF₃–NHM(OH)₃, in which what changes is the element M", "ZrF₃–NHZr(OH)₃ with each etchant"], "structures_ang": {"the separate cluster": ["O 0.910 1.630 2.292", "Zr 0.044 0.120 1.326", "O 1.282 -1.317 0.774", "O -1.541 -0.437 2.387", "N -0.583 0.780 -0.550", "Zr -0.047 -0.054 -2.295", "F 1.909 0.024 -2.418", "F -0.896 0.964 -3.727", "F -0.626 -1.928 -2.252", "H 1.824 1.933 2.192", "H 1.152 -2.274 0.700", "H -2.240 -1.053 2.127", "H -1.188 1.612 -0.557"], "the reactants' complex": ["O 1.714 1.302 2.855", "Zr 0.581 0.456 1.480", "O -0.183 -1.374 1.697", "O -1.196 1.410 1.806", "N 0.347 1.144 -0.613", "Zr -1.155 0.075 -1.997", "F -1.545 1.819 -2.828", "F 0.171 -0.446 -3.345", "F -2.796 -0.832 -2.634", "Cl 2.259 -2.920 -1.206", "O 2.438 -0.546 0.658", "O -0.541 -1.796 -0.936", "O -2.477 0.508 -0.247", "H 2.192 2.144 2.800", "H 0.097 -2.077 2.301", "H -1.287 2.361 1.967", "H 1.246 1.094 -1.106", "H 0.088 2.138 -0.609", "H 3.233 -0.031 0.446", "H 2.410 -1.320 0.021", "H -0.575 -1.790 0.059", "H 0.354 -2.195 -1.143", "H -2.115 0.904 0.614", "H -3.260 -0.026 -0.040"], "saddle 1": ["O 1.273 1.660 -2.268", "Zr -0.082 1.291 -0.913", "O -0.413 3.074 -0.178", "O -1.862 1.377 -2.340", "N 1.246 0.462 0.653", "Zr 0.956 -1.564 1.721", "F 1.507 -2.295 -0.063", "F -0.489 -0.559 2.670", "F 0.434 -3.341 2.444", "Cl -1.997 -2.469 0.155", "O -1.766 0.539 0.475", "O -0.173 -0.875 -1.692", "O 2.591 -1.310 2.766", "H 0.638 -1.381 -1.475", "H -1.006 3.519 0.442", "H -2.740 1.589 -1.981", "H 2.190 0.435 0.249", "H 1.294 1.164 1.402", "H -0.888 -1.431 -1.281", "H -1.499 0.534 1.417", "H -2.035 -0.408 0.322", "H 1.814 1.256 -2.960", "H -1.992 0.647 -2.969", "H 3.000 -1.915 3.403"], "intermediate 1": ["O 0.444 -0.156 -2.719", "Zr 0.269 0.937 -1.094", "O 0.504 2.824 -1.702", "O 2.588 1.179 -0.824", "N 0.794 -0.828 0.248", "Zr -0.642 -1.965 1.571", "F -0.515 -3.475 0.291", "F 0.860 -2.563 2.701", "F -0.855 -0.160 2.474", "Cl -2.351 -3.054 3.061", "O -1.780 0.853 -0.978", "O 0.208 1.799 1.051", "O -2.357 -1.273 0.308", "H 0.538 -1.030 -3.117", "H 1.058 3.557 -1.402", "H 3.184 0.414 -0.789", "H 1.534 -0.521 0.889", "H 1.244 -1.521 -0.360", "H -0.203 2.672 1.148", "H -2.268 1.595 -0.591", "H -0.227 1.204 1.708", "H -2.844 -1.904 -0.245", "H 3.025 1.839 -1.386", "H -2.209 -0.421 -0.243"], "saddle 2": ["O -0.592 0.911 -3.110", "Zr -1.195 -0.039 -1.025", "O -2.706 1.217 -0.732", "O 0.246 1.598 -0.449", "N -1.288 -0.943 0.828", "Zr 1.706 -0.447 2.554", "F 2.519 -0.553 0.707", "F 1.039 -2.288 2.288", "F 3.430 -0.354 3.461", "Cl 0.373 -0.313 4.672", "O 0.837 -1.096 -1.278", "O -2.003 -1.436 -2.217", "O 1.023 1.382 2.017", "H 0.069 1.620 -3.172", "H -2.786 2.078 -0.300", "H 0.571 1.555 0.510", "H -0.779 -1.777 1.121", "H -1.911 -0.660 1.585", "H -1.968 -1.481 -3.182", "H 1.520 -0.928 -0.584", "H 0.824 -2.054 -1.431", "H -0.394 0.300 -3.838", "H 1.019 1.789 -1.003", "H 0.445 1.919 2.579"], "the products' complex": ["O -0.308 -1.697 1.369", "Zr -1.454 -1.084 -0.098", "O -2.631 -2.529 -0.753", "O 0.097 -1.459 -1.640", "N -3.112 -0.457 1.435", "Zr 2.857 1.066 0.128", "F 4.627 0.187 0.273", "F 3.584 2.523 -1.033", "F 2.038 -0.380 1.291", "Cl 3.222 2.533 2.183", "O 2.103 0.108 -1.526", "O -1.304 0.860 -0.597", "O 0.852 2.113 0.163", "H 0.557 -1.241 1.486", "H -3.308 -2.460 -1.443", "H 0.926 -0.848 -1.611", "H -3.954 -0.098 0.975", "H -2.791 0.281 2.070", "H 0.407 -2.367 -1.784", "H 2.224 0.502 -2.404", "H -1.838 1.330 -1.255", "H 0.612 2.707 0.891", "H 0.007 1.653 -0.146", "H -3.413 -1.240 2.024"]}, "run_times": ["search by a learned potential (OrbMol-v2) plus a model of solvation (24 atoms): 637 s on 32 vCPUs (AMD EPYC).", "convergence of saddles, with the descents to their ends, by B3LYP-D4 in C-PCM water, in PySCF, 5 runs (24 atoms): 399 to 1,368 s each on 16 vCPUs (AMD EPYC, Intel Xeon).", "relaxation of the lowest candidates by B3LYP-D4 in C-PCM water, in PySCF, 3 runs (24 atoms): 633 to 884 s each on 16 vCPUs (AMD EPYC, Intel Xeon).", "search by a learned potential (OrbMol-v2) plus a model of solvation, 8 runs (10 to 24 atoms): 28 to 1,071 s each on 16 vCPUs (AMD EPYC, Intel Xeon).", "vibrations by B3LYP-D4 in C-PCM water, in PySCF, 7 runs (24 atoms): 476 to 946 s each on 32 vCPUs (AMD EPYC, Intel Xeon).", "def2-TZVPD single points in PySCF, in four functionals in SMD water, and in ωB97M-V also in C-PCM and a vacuum, 7 runs (24 atoms): 637 to 1,225 s each on 8 vCPUs (AMD EPYC).", "relaxation of the lowest candidates by B3LYP-D4 in C-PCM water, in PySCF (13 atoms): 342 s on 8 vCPUs (AMD EPYC).", "vibrations by B3LYP-D4 in C-PCM water, in PySCF (13 atoms): 264 s on 16 vCPUs (AMD EPYC).", "relaxation of the lowest candidates by B3LYP-D4 in C-PCM water, in PySCF, 4 runs (2 to 11 atoms): 16 to 324 s each on 4 vCPUs (AMD EPYC, Intel Xeon).", "vibrations by B3LYP-D4 in C-PCM water, in PySCF, 4 runs (2 to 11 atoms): 7 to 170 s each on 4 vCPUs (AMD EPYC).", "search by a learned potential (OrbMol-v2) plus a model of solvation, 3 runs (2 to 10 atoms): 9 to 226 s each on 4 vCPUs (AMD EPYC).", "ωB97M-V/def2-QZVPPD single point in SMD water, in PySCF, 5 runs (24 atoms): 312 to 494 s each on 16 vCPUs (AMD EPYC, Intel Xeon).", "def2-TZVPD single points in PySCF, in four functionals in SMD water, and in ωB97M-V also in C-PCM and a vacuum, 5 runs (2 to 13 atoms): 9 to 357 s each on 4 vCPUs (AMD EPYC).", "ωB97M-V/def2-QZVPPD single point in SMD water, in PySCF (13 atoms): 169 s on 8 vCPUs (AMD EPYC).", "ωB97M-V/def2-QZVPPD single point in SMD water, in PySCF (11 atoms): 63 s on 4 vCPUs (Intel Xeon)."]}